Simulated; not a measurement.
{"formula": "Ra2SrPuO6", "space_group": "P2_1/c", "property": "magnetic ground state among collinear orders", "method": {"name": "r²SCAN+U (U = 1 eV on Pu)", "program": "dft", "known_error": "Our tests don't give its error for the magnetic order of a compound of Np or Pu, and it can choose the wrong order, or give one to a crystal that really has none."}, "notes": ["The moments are spins alone, and a site's is that within a sphere whose radius is about 0.4 of its atom's shortest bond.", "A label such as O1 counts that element's sites, in the structure's order.", "The values with spin–orbit coupling rest on a further run, with no atom moved and the spins started along c. All the others leave it out. A small change in an actinide's spin doesn't show that the coupling matters little.", "Nearly all the compounds of Ra from which the hull is built are copies of like elements' compounds, so a missing competing phase is likelier than usual.", "The moments on plutonium are the spins alone, without the orbital moment, which opposes the spin and is usually as large or larger. The real moments on plutonium, and their order, may be quite different, or they may vanish.", "With spin–orbit coupling a gap in r²SCAN+U is usually too narrow, so it needn't be nearer the real one than the gap without."], "caution": "Some of these results are doubtful; see the notes after them.", "values": {"magnetic_order": "antiferromagnetic", "kind_of_order_is_decided_in_this_method": true, "net_moment_μB_per_formula_unit": 0.0, "site_moments_μB": {"Pu": [2.14, -2.14], "O1": [0.08, -0.08], "O2": [0.09, -0.09], "O3": [0.08, -0.08]}, "with_spin_orbit": {"sizes_of_spin_moments_μB": {"Pu": 1.94}}, "without_it_on_the_same_k_points": {"sizes_of_spin_moments_μB": {"Pu": 2.14}}, "list_of_orders": [{"order": "the ground state's order (spins opposed in none of the Pu–Pu pairs at 6.28 Å, all at 6.33 Å and all at 6.35 Å)", "energy_meV_per_magnetic_atom": -1.6}, {"order": "spins opposed in 2/3 of the Pu–Pu pairs at 6.28 Å, none at 6.33 Å and all at 6.35 Å", "energy_meV_per_magnetic_atom": -1.2}, {"order": "spins opposed in 2/3 of the Pu–Pu pairs at 6.28 Å, half at 6.33 Å and none at 6.35 Å", "energy_meV_per_magnetic_atom": -0.9}, {"order": "spins opposed in 1/3 of the Pu–Pu pairs at 6.28 Å, half at 6.33 Å and all at 6.35 Å", "energy_meV_per_magnetic_atom": -0.8}, {"order": "parallel spins", "energy_meV_per_magnetic_atom": 0}]}, "structure": {"cell": {"a": 6.354, "b": 6.28, "c": 10.879, "beta": 125.15}, "sites": [["Ra", "4e", 0.2545, 0.0151, 0.7509], ["Sr", "2a", 0, 0, 0], ["Pu", "2d", 0.5, 0, 0.5], ["O", "4e", 0.2043, 0.0117, 0.2723], ["O", "4e", 0.2863, 0.7089, 0.0335], ["O", "4e", 0.3303, 0.2494, 0.0375]], "relaxed_in": "r²SCAN+U (U = 1 eV on Pu)", "starting_structure": "a guess, made by putting other elements into another crystal's structure, with its cell estimated from like compounds, by learned potentials and a fit to DFT's volumes"}, "ground_state": {"method": "r²SCAN+U", "program": "dft", "energy_above_hull_meV_per_atom": 0}, "notes_on_the_results": {"notes": ["By their coarse meshes of k-points, the list's energies can be several meV off.", "Spins are parallel out to 6.28 Å, and opposed in all of the Pu–Pu pairs at 6.33 Å and in all at 6.35 Å. The spins form alternating (100) layers, 5.2 Å apart. With its spins parallel, the net moment is 2.00 μB per formula unit, which counts the spin outside the spheres too.", "This is the lowest state found from nine collinear starts. The list's distances and energies, per Pu, are from rougher runs with fewer k-points, on the structure relaxed from parallel spins. With the full k-points, and relaxed only where that promised a gain, this state lies 1.6 meV per Pu below parallel spins. Relaxing this order promised next to no gain, so its structure is the one to which the parallel start relaxed. The list leaves out further states, from −0.4 up.", "The electrons with a U may settle in several states, and this is the lowest that a search found in this cell.", "The ground state's band edges weren't searched for again with spin–orbit coupling, so its gap with that may be too wide."]}}